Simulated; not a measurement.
{"formula": "LaYMg", "space_group": "Cmcm", "property": "orbital make-up of the electronic states", "method": {"name": "r²SCAN, with Löwdin's projections of the states", "program": "our DFT code", "known_error": "In our tests on 61 crystals, our DFT code and VASP agreed within 0.05 eV on a centre and 1 point on a share nine times in ten, but another choice of orbitals often changes a share by 10 to 60% of itself, and typically moves a centre by 0.1 eV, or by 0.3 for an early metal's d and 0.7 for a metal's p."}, "notes": ["Our DFT code projects the states on free atoms' orbitals, made orthogonal by Löwdin's method, and our own script averages over energy, so counts and shares are approximate.", "A shell's centre is the mean energy of the middle 80% of its filled states, over all its element's atoms, and its marks are the means around their 10% and 90% points. Its count includes its share of the bonds, so a formally empty shell has one too.", "Energies are from the Fermi level, and states are counted down to −12 eV, or −17 for La 5d and Y 4d. A shell may have gaps between its marks, so its centre is a mean and needn't be a level. Weight in a distant band can pull a mark far out, and the centre too.", "Densities of states are of both spins, and are converged to about 5%, except beside narrow peaks and in dips. Those at the Fermi level are averaged over about 0.1 eV, so beside a steep edge they take in its tail.", "The rest of the states lies in shells that aren't named, such as most elements' outer s, or in no orbital, as between the atoms. Most metals' empty p shells aren't projected on, so their neighbours' counts and shares take in part of that weight.", "The d shells of La and Y are wide enough to take in part of the neighbours' states, so their weight in the filled states and at the Fermi level can be too high.", "The f shell of La is empty in the free atom, so its count is mixed in from other states, and its weight in the filled states and at the Fermi level depends much on the projection."], "caution": "The crystal's structure or ground state is in some doubt; see the notes after the results.", "structure": {"cell": {"a": 5.456, "b": 12.744, "c": 5.436}, "sites": [["La", "4c", 0, 0.0883, 0.25], ["Y", "4c", 0, 0.3995, 0.25], ["Mg", "4c", 0, 0.7512, 0.25]], "relaxed_in": "r²SCAN", "starting_structure": "a calculated one from the Alexandria database"}, "values": {"filled_shells": {"La 5d": {"electrons_per_atom": 2.8, "centre_eV": -1.04, "lower_mark_eV": -2.5, "upper_mark_eV": -0.2}, "La 4f": {"electrons_per_atom": 0.1, "centre_eV": -0.54, "lower_mark_eV": -1.5, "upper_mark_eV": -0.1}, "Y 4d": {"electrons_per_atom": 2.0, "centre_eV": -0.88, "lower_mark_eV": -2.4, "upper_mark_eV": -0.2}}, "states_at_the_fermi_level_per_eV_per_atom": 0.92, "mean_states_per_eV_per_atom_in_ranges_from_the_fermi_level": {"−1.5 to 0 eV": 1.06, "−0.3 to 0 eV": 1.04, "0 to 0.3 eV": 0.92, "0 to 1.5 eV": 1.11}, "shares_at_the_fermi_level_percent": {"Y 4d": 41, "La 5d": 36, "La 4f": 4, "the rest": 19}, "states_at_the_fermi_level_per_eV_per_atom_of_its_element": {"La 5d": 1.0, "La 4f": 0.12, "Y 4d": 1.12}}, "ground_state": {"method": "r²SCAN", "program": "our DFT code", "energy_above_hull_meV_per_atom": 28, "magnetic_order": "ferromagnetic", "kind_of_order_is_decided_in_this_method": false}, "notes_on_the_results": {"notes": ["Within 1.5 eV of the Fermi level the density of states, per eV and atom and averaged over about 0.1 eV, is highest (2.33) at the upper end of that range. Within 1.5 eV of the Fermi level it is lowest (0.45) at the lower end of that range.", "The remaining notes are on the crystal's structure and ground state.", "The magnetic order is undecided, since the lowest states are too close to rank with confidence. DFT often gives a metal weak moments that the real one lacks, so this one's may not be real."]}, "run_times": {"this_property": ["Our DFT code, r²SCAN single point with density of states (6 atoms, 7×7×7 k-mesh, 2,028-point k-mesh for the density of states, spin-polarised): 30 s on 16 vCPUs (AMD EPYC)."]}}